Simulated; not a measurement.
{"formula": "LaScRh2Ga2", "space_group": "P-3m1", "property": "surface energy and work function", "of": {"face": "(0 1 -1 2)", "termination": "Rh, with Ga at 0.73 Å beneath it as cut"}, "method": {"name": "r²SCAN on a slab", "program": "dft", "known_error": "In our r²SCAN tests, work functions were 0.2 eV too low on average and up to 0.7 (37 faces of 16 crystals), and five elements' mean surface energies within 21% of measurement; compounds' are untested."}, "notes": ["The surface stress is rough: in our test on one face of a metal, it went from 0.8 to 1.9 N/m with the mesh and the thickness.", "The cut breaks 8.8 La–Ga (3.23 Å), 8.8 Rh–Ga (2.58 Å), 8.8 Sc–Rh (2.71 Å), 4.4 La–Rh (3.60 Å), 4.4 La–Sc (3.59 Å) and 4.4 Sc–Ga (2.96 Å) bonds per nm², for the two new faces together.", "The slab is bare and stoichiometric. A learned potential (PET-OMat) chose its cut and starting positions, from which r²SCAN relaxed it. A reconstruction may have been missed, and no other thickness was tried."], "caution": "Some of these results are doubtful; see the notes after them.", "structure": {"cell": {"a": 4.358, "c": 7.19}, "sites": [["La", "1a", 0, 0, 0], ["Sc", "1b", 0, 0, 0.5], ["Rh", "2d", "1/3", "2/3", 0.3588], ["Ga", "2d", "1/3", "2/3", 0.718]], "relaxed_in": "r²SCAN", "starting_structure": "a calculated one from the Alexandria database", "slab": {"atoms": 30, "thickness_A": 13.0, "surface_cell": {"a": 4.36, "b": 10.42, "gamma": 90.0}}}, "values": {"surface_energy_J_per_m2": 1.17, "work_function_eV": 2.93, "tensile_surface_stress_averaged_over_directions_N_per_m": 1.0, "outer_atoms_move_out_from_slab_middle_A": {"Rh": -1.47}}, "ground_state": {"method": "r²SCAN", "program": "dft", "energy_above_hull_meV_per_atom": 33, "magnetic_order": "none"}, "notes_on_the_results": {"notes": ["Relaxing forms new La–Rh bonds of 2.62 Å in place of severed ones.", "It moves Rh atoms by up to 1.7 Å, so the values are of a face that has rearranged, and may no longer end as it was cut."]}, "run_times": {"this_property": ["The learned potential PET-OMat, first guess at the structure, which DFT may not use (6 atoms): 7 s on 4 vCPUs (AMD EPYC).", "The learned potential PET-OMat, screening and relaxations of candidate slabs, 3 runs (at most 112 atoms): from 31 s (1 face) to 3.2 min (13 faces) on 16 vCPUs (AMD EPYC), summing to 4.2 min.", "r²SCAN relaxation in a fixed cell, 6 runs (cell with vacuum): from 11 s (12 atoms, 81 k-points, 5 steps) to 1.8 min (24 atoms, 54 k-points, 5 steps) on 16 vCPUs, summing to 5.8 min.", "r²SCAN single point, 8 runs: from 20 s (12 atoms, 1,040 k-points) to 1.9 min (48 atoms, 56 k-points, cell with vacuum) on 16 vCPUs, summing to 8.1 min.", "r²SCAN single point, 4 runs: from 17 s (6 atoms, 1,690 k-points) to 72 s (6 atoms, 1,950 k-points) on 4 vCPUs (AMD EPYC), summing to 2.7 min.", "Together these used 5.0 vCPU-hours.", "These runs were for 6 cuts of its faces together."]}}